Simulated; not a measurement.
{"fragment": "N2H4", "formula": "H4N2", "face": "ε-TaN(10-11)", "about": "Part of a network of reactions for the thermal atomic layer deposition of TaN on itself. The slab was cut from the crystal at rev-vdW-DF2's lattice (a = 5.210, c = 2.913 Å), and is 9.2 Å thick, with its lowest 58% of atoms held and N outermost. In rev-vdW-DF2 it had the lowest surface energy of 12 endings with the film's own formula, of 4 low-index faces that aren't polar, each in its smallest cell. In rev-vdW-DF2's tests of this slab with Cl, CO and an adatom, a finer k-mesh than the energies' moved an energy of adsorption by up to 0.02 eV (0.7%), a wider cell (where the site was the same) by 0.006 eV (0.3%), and more held layers by 0.03 eV (1.1%), where the percentages are of those energies' mean size. Vibrations are taken on a rigid slab, so by the reduced mass the stretch of a bond to one of its N, other than H's, can be a quarter or more too low. The film is taken to be this form of the crystal, though it may grow in another, or be amorphous.", "method": "Plane-wave PAW DFT. rev-vdW-DF2 made the structures and vibrations, from starts that learned potentials proposed, and r²SCAN+rVV10, optB88-vdW and RPBE are single points on those structures. optB88-vdW is close kin to rev-vdW-DF2, so their agreement shows little, and RPBE has no dispersion, so it binds large fragments too weakly. A star marks what is adsorbed. Each fragment is alone in its cell on a clean face, where a film that grows is crowded and rough. Energies are electronic, with no zero-point energy unless they say so. The slab is Ta48N48, with its lowest 56 atoms held, in a cell of 1.12 nm² by 25 Å, with a dipole correction. Its k-mesh is 2×2 shifted for structures and 3×3 shifted for energies, which are extrapolated from a Gaussian smearing of 0.2 eV. Each energy had a search for lower electronic states. rev-vdW-DF2's also tested for a magnet, and the other methods have spin only where it found one. Free molecules and solids were relaxed in rev-vdW-DF2 too, in cells and meshes of their own, and each method has one cutoff for them and the slab. Atoms count as bonded within 1.22 times the sum of their covalent radii plus 0.1 Å, and hollows of different stacking aren't told apart. Wavenumbers are with the slab held still, so by the reduced mass the stretch of a bond to one of its atoms is too low, by up to about half where that atom is much the lighter.", "search": "The learned potential PET-MAD relaxed 40 starts, which were made by docking it at random sites. It then tried 16 changes to the lowest. Another learned potential relaxed 96 more starts. DFT relaxed 5 of the proposed structures.", "known_errors": ["Against 9 binding energies of H, O and small molecules on Ru, Rh and Ir, derived from measurements, the mean absolute error was 0.33 eV (29% of the mean size) in rev-vdW-DF2, 0.49 (43%) in r²SCAN+rVV10, 0.33 (29%) in optB88-vdW and 0.29 (25%) in RPBE. In rev-vdW-DF2, all of them were too strong. RPBE's error is mostly that of NH₃ and two alkanes, which it binds too weakly or not at all. In rev-vdW-DF2, 7 differences between them of over 0.2 eV (0.61 on average) were 25% off, and 100% had the right sign. So rev-vdW-DF2 missed our pass mark (0.2 eV and 25%, with differences under 50% off and 85% right in sign). Trends between faces are barely tested. No measured case had a halogen, a precursor or a large ligand, or was on Mo or a compound.", "A random 75 early fragments were searched again, about three times as hard and from another seed. In rev-vdW-DF2 that found a state over 0.1 eV lower (3% of a mean formation energy) in 6 of them, by at most 0.8 eV. The larger ones among them had had about 50 to 65 starts on PET-MAD, where later ones have 112."], "first_starts_that_became_something_else_on_PET-MAD": {"2 NH2*": 1}, "adsorption_energy_eV": {"reaction": "N2H4(g) → N2H4*", "rev-vdW-DF2": -2.03, "r²SCAN+rVV10": -2.23, "optB88-vdW": -2.05, "RPBE": -1.17, "range": "1.06 eV, 57% of their mean size (0.20 eV without RPBE)", "signs": "agree"}, "formation_energy_eV": {"reaction": "2 NH3(g) → N2H4* + H2(g)", "rev-vdW-DF2": -0.14, "r²SCAN+rVV10": -0.18, "optB88-vdW": -0.17, "RPBE": 0.84, "range": "1.02 eV, 307% of their mean size (0.04 eV without RPBE)", "signs": "differ, but only by RPBE's"}, "desorption": {"about": "Whole, by detailed balance with an ideal gas, assuming that every collision sticks with no barrier, on 15 sites a nm². It may react sooner. The adsorbate's atoms vibrate harmonically on a rigid slab, with imaginary modes and those under 50 cm⁻¹ raised to that, which understates the entropy of what is loosely bound.", "°C": [200, 300, 400], "rev-vdW-DF2_zero_point_change_on_adsorbing_eV": 0.09, "free_energy_of_adsorption_at_10_Pa_eV": {"rev-vdW-DF2": [-0.71, -0.44, -0.18], "r²SCAN+rVV10": [-0.9, -0.64, -0.38], "optB88-vdW": [-0.73, -0.47, -0.2], "RPBE": [0.16, 0.42, 0.68]}, "log10_rate_constant_per_s": {"rev-vdW-DF2": [-3.4, 0.2, 2.7], "r²SCAN+rVV10": [-5.5, -1.5, 1.2], "optB88-vdW": [-3.6, 0.0, 2.5], "RPBE": [5.8, 7.8, 9.2], "range": [11.3, 9.3, 8.0], "range_without_RPBE": [2.1, 1.7, 1.5]}}, "in_rev-vdW-DF2": {"bonded": "N to 1 Ta (×2)", "bonds_to_the_slab_Å": {"N1–Ta(s)": [2.45], "N4–Ta(s)": [2.32]}, "own_bonds_Å": {"N1–H2": 1.03, "N1–H3": 1.03, "N1–N4": 1.46, "N4–H5": 1.03, "N4–H6": 1.03}, "bader_charge_e": 0.04, "bader_charges_e": {"N1": -0.74, "H2": 0.36, "H3": 0.38, "N4": -0.77, "H5": 0.38, "H6": 0.42}, "work_function_eV": {"clean": 4.28, "with_it": 3.2}, "d_band_centre_of_the_bonded_atoms_when_clean_eV": 0.88, "largest_move_of_a_slab_atom_Å": 0.06, "wavenumbers_cm-1": "138 153 213 245 341 518 661 896 1070 1106 1238 1332 1533 1561 3196 3223 3303 3339", "poses_and_their_eV_above_it_on_the_structures_mesh": [["N to 1 Ta (×2)", 0.0], ["N to 1 Ta (×2)", 0.1], ["N to 1 Ta", 0.15], ["N to 1 Ta", 0.17], ["N to 1 Ta", 0.2]], "structure_Å": "N1 0.00 0.00 1.33; H2 -0.58 -0.33 2.12; H3 0.94 -0.42 1.37; N4 0.19 1.44 1.40; H5 0.58 1.73 2.31; H6 -0.76 1.84 1.29; Ta(s) -1.00 -0.49 -0.86; Ta(s) 1.28 2.19 -0.52"}, "run_times": ["a search for a fragment's poses with the learned potential PET-MAD (102 atoms): 249 s on 16 vCPUs (AMD EPYC).", "relaxations with a learned potential, and not DFT (102 atoms): 13 s on one shared H100.", "rev-vdW-DF2 relaxation of a slab, 6 runs (96 to 102 atoms): 72 to 759 s each on 16 vCPUs (AMD EPYC, Intel Xeon).", "rev-vdW-DF2 single point on a slab, with a search for lower electronic states, 3 runs (96 to 102 atoms): 51 to 1,028 s each on 16 vCPUs (AMD EPYC, Intel Xeon).", "r²SCAN+rVV10 single point on a slab, with a search for lower electronic states, 2 runs (96 to 102 atoms): 312 to 514 s each on 16 vCPUs (AMD EPYC, Intel Xeon).", "optB88-vdW single point on a slab, with a search for lower electronic states, 2 runs (96 to 102 atoms): 78 to 160 s each on 16 vCPUs (AMD EPYC, Intel Xeon).", "RPBE single point on a slab, with a search for lower electronic states, 2 runs (96 to 102 atoms): 91 to 153 s each on 16 vCPUs (AMD EPYC, Intel Xeon).", "rev-vdW-DF2 force constants of an adsorbate by finite differences in the DFT code (102 atoms): 744 s on 16 vCPUs (AMD EPYC)."]}